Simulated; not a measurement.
{"formula": "Mg8IrBi2", "space_group": "C2/m", "property": "optical response and colour of a metal", "method": {"name": "r²SCAN", "program": "dft", "known_error": "In our tests on 21 metals, its reflectance near 633 nm missed the measured one by 4 percentage points in the median, but by 19 to 28 in copper, TiN and AuAl₂, and in an earlier test by 38 in VN."}, "notes": ["The spectrum is that of independent particles, without local fields or spin–orbit coupling. The free electrons' damping isn't calculated, but taken as 0.1 eV. The transitions between bands are smeared by 0.1 eV, and their lifetimes, which would smooth peaks and dips, are left out.", "A reflectance is a flat surface's at normal incidence, and the colour is that of its mirror reflection in daylight. They and ε are means over polarisations. The film is free-standing and has that mean ε, and the sunlight is AM1.5G. The sphere is far smaller than the wavelength, and a value for a range is a mean over photon energy. The dip is the lowest clear local minimum from 390 to 750 nm, and its place is only rough.", "The lowest plasmon is taken as the first energy at which ε₁ rises through zero with an ε₂ under 2, or under 5 if that zero is sharp. The strongest peak of energy loss can lie far higher. Over 8 eV ε₁ often grazes zero, so the plasmon can be many eV wide, and another zero could have counted. Its energy hasn't been tested against measurement."], "structure": {"cell": {"a": 23.973, "b": 4.549, "c": 4.627, "beta": 95.58}, "sites": [["Mg", "4i", 0.0573, 0, 0.535], ["Mg", "4i", 0.144, 0, 0.0952], ["Mg", "4i", 0.2509, 0, 0.7793], ["Mg", "4i", 0.4428, 0, 0.9509], ["Ir", "2a", 0, 0, 0], ["Bi", "4i", 0.3456, 0, 0.4112]], "relaxed_in": "r²SCAN", "starting_structure": "a calculated one from the Alexandria database"}, "values": {"unscreened_plasma_energy_of_free_electrons_eV": 4.11, "least_unscreened_plasma_energy_over_polarisations_eV": 3.16, "polarisation_of_plasmon_and_onset": "in the direction in which the crystal conducts best", "lowest_plasmon_eV": 12.33, "interband_onset_eV": null, "reflectance_percent": {"450 nm": 64, "550 nm": 61, "633 nm": 56, "650 nm": 55}, "permittivity_at_633_nm": {"ε1": 4.0, "ε2": 27}, "dip_in_reflectance": {"wavelength_nm": 690, "reflectance_percent": 55}, "interband_ε2": {"0.5 eV": 43, "0.75 eV": 35, "1 eV": 30, "1.25 eV": 29, "1.5 eV": 28, "2 eV": 27, "3 eV": 16, "5 eV": 4.0}, "colour_CIELAB": {"L*": 82, "a*": -2, "b*": -4, "C*": 4}, "sunlight_absorbed_by_an_opaque_piece_percent": 39, "daylight_through_a_10_nm_film_percent": 15, "width_of_hyperbolic_range_eV": 0.0, "absorption_of_a_small_sphere_in_water_um2_per_um3": {"400 to 700 nm": 11, "700 to 1350 nm": 4.9}, "mean_interband_ε2_from_800_to_2500_nm": 32}, "ground_state": {"method": "r²SCAN", "program": "dft", "energy_above_hull_meV_per_atom": 89, "magnetic_order": "none"}, "notes_on_the_results": {"notes": ["The free electrons' plasma energy is 4.11 eV (4.6 at 27° from c, 4.4 along b and 3.2 at 22° from a). The plasmon is given for light polarised in the direction in which the crystal conducts best. That polarisation's ε₁ first rises through zero at 1.04 eV, but with an ε₂ of 33 that is too damped to count as a plasmon. The lowest zero that is sharp, or has little loss, is the plasmon at 12.33 eV.", "For light polarised in the direction in which the crystal conducts best, the ε₂ of the transitions between bands is already over 1 at 0.3 eV, the lowest energy that is looked at, so no onset is given. A clear window, in which it stays under 1 just above the plasmon, is looked for only where the plasmon lies under 5 eV.", "At 633 nm, by axis, ε is −2.3 + 28i at 47° from c, 6.4 + 27i along b and 7.8 + 25i at 41° from a. Depending on the polarisation, the reflectance runs from 53 to 60%, a contrast of 7 points.", "The absorption of a small sphere of it in water has no strong, clear peak between 0.5 and 5 eV, but rises to 118 μm² per μm³ by 5 eV. The sphere's plasmon needs ε₁ near −3.5 and a small ε₂.", "From 1.28 eV to 2.26 eV, ε₁ is negative for one polarisation and positive for another, and that is the widest of several such stretches. But to count as hyperbolic it has to be larger in size than ε₂ in both, and no such range is 0.05 eV wide. Within that stretch it comes nearest at 2.12 eV, where ε is −5.7 + 26i at 47° from a and 6.4 + 30i at 41° from c."]}, "run_times": {"this_property": ["r²SCAN single point with independent-particle optics (11 atoms, 256 k-points, 128-point k-mesh for the optics, 141 bands, k·p interpolation between the k-points): 55 s on 16 vCPUs (AMD EPYC)."]}}